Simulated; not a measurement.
{"formula": "RbCO2N5", "space_group": "Cc", "property": "Seebeck coefficient against doping and temperature", "of": {"carriers": "electrons"}, "method": {"name": "Boltzmann equation at a constant relaxation time, on HSE06's bands with spin–orbit coupling, as our own script fitted them to its levels and r²SCAN's", "program": "The DFT code and BoltzTraP2 26.3.1", "known_error": "In our only tests with gaps over 1 eV in r²SCAN, on three oxides and TiCoSb, whose gaps reach 2.2 eV, it fell short of all 14 measured coefficients, typically by a third."}, "notes": ["BoltzTraP2 interpolated the bands from 227 k-points that symmetry leaves distinct, and misses further points near the edges by about 1 meV.", "Each mass is that of one parabolic band with as many electrons and the same conductivity or Seebeck coefficient.", "The values without an axis are for grains of all orientations side by side. In so low a symmetry the axes are the conductivity's principal ones, which are found anew at each doping and temperature.", "While one sign of carrier conducts, the coefficient depends on how the relaxation time changes with energy, and not on its length. The second set of values has scattering in proportion to the density of states, which in doped crystals missed measurements by more, nearly always falling short, and sometimes had the wrong sign.", "Doping only moves the Fermi level in the static crystal's bands, which is crude at 10²¹ per cm³. Phonon drag and polarons are left out, and whether the crystal can be so doped or so heated isn't calculated.", "The remaining notes are on the crystal's structure and ground state.", "The gap in r²SCAN is typically 20 to 30% too narrow, by our tests."], "caution": "Some of these results are doubtful; see the notes after them.", "structure": {"cell": {"a": 12.038, "b": 5.159, "c": 8.805, "beta": 93.95}, "sites": [["Rb", "4a", 0, 0.0562, 0], ["C", "4a", 0.2489, 0.263, 0.7807], ["O", "4a", 0.2253, 0.0967, 0.4252], ["O", "4a", 0.3926, 0.0491, 0.9061], ["N", "4a", 0.1396, 0.4981, 0.1514], ["N", "4a", 0.1413, 0.2935, 0.7396], ["N", "4a", 0.2429, 0.4096, 0.1416], ["N", "4a", 0.2911, 0.0585, 0.8769], ["N", "4a", 0.314, 0.4417, 0.7235]], "relaxed_in": "r²SCAN", "starting_structure": "a measured one from the Crystallography Open Database"}, "values": {"net_doping_per_cm3": [1e+18, 1e+19, 1e+20, 1e+21], "seebeck_coefficient_microvolt_per_K": {"300 K": [-792, -593, -394, -194], "600 K": [-817, -619, -420, -218], "900 K": [-825, -627, -428, -225]}, "seebeck_coefficient_with_scattering_by_density_of_states_microvolt_per_K": {"300 K": [-800, -601, -404, -211], "600 K": [-830, -631, -432, -230], "900 K": [-834, -636, -437, -234]}, "seebeck_coefficient_by_axis_microvolt_per_K": {"best conducting": {"300 K": [-788, -589, -390, -189], "600 K": [-811, -612, -414, -211], "900 K": [-819, -620, -422, -218]}, "second": {"300 K": [-814, -616, -418, -225], "600 K": [-862, -663, -465, -265], "900 K": [-862, -663, -464, -262]}, "third": {"300 K": [-810, -611, -412, -206], "600 K": [-818, -619, -420, -216], "900 K": [-821, -622, -424, -220]}}, "conductivity_over_relaxation_time_1e18_per_ohm_m_s": {"300 K": [0.002, 0.02, 0.19, 1.8], "600 K": [0.0013, 0.013, 0.13, 1.3], "900 K": [0.001, 0.01, 0.1, 0.95]}, "conductivity_over_relaxation_time_by_axis_1e18_per_ohm_m_s": {"best conducting": {"300 K": [0.0049, 0.049, 0.49, 4.5], "600 K": [0.0032, 0.032, 0.32, 3.0], "900 K": [0.0024, 0.024, 0.23, 2.2]}, "second": {"300 K": [0.00051, 0.0051, 0.05, 0.47], "600 K": [0.00047, 0.0047, 0.047, 0.46], "900 K": [0.00043, 0.0043, 0.043, 0.42]}, "third": {"300 K": [0.00044, 0.0044, 0.044, 0.43], "600 K": [0.00032, 0.0032, 0.032, 0.31], "900 K": [0.00024, 0.0024, 0.024, 0.23]}}, "fermi_level_above_the_conduction_band_bottom_eV": {"300 K": [-0.19, -0.13, -0.07, -0.01], "600 K": [-0.42, -0.31, -0.19, -0.06], "900 K": [-0.66, -0.48, -0.31, -0.12]}, "conductivity_mass_in_electron_masses": {"300 K": [14, 14, 15, 16], "600 K": [21, 21, 21, 22], "900 K": [28, 28, 28, 30]}, "seebeck_mass_in_electron_masses": {"300 K": [10, 10, 10, 9.1], "600 K": [6.1, 6.1, 6.1, 5.6], "900 K": [4.3, 4.3, 4.3, 4.0]}, "highest_power_factor_over_relaxation_time_1e10_W_per_m_K2_s": {"300 K": 6.8, "600 K": 6.0, "900 K": 4.8}, "doping_at_that_power_factor_per_cm3": {"300 K": 1e+21, "600 K": 1e+21, "900 K": 1e+21}, "seebeck_coefficient_at_that_power_factor_microvolt_per_K": {"300 K": -197, "600 K": -218, "900 K": -225}, "gap_of_these_bands_eV": 4.25}, "ground_state": {"method": "r²SCAN", "program": "dft", "energy_above_hull_meV_per_atom": 626, "magnetic_order": "none"}, "notes_on_the_results": {"notes": ["The electrons are so heavy that they may hop rather than move in bands, which the calculation assumes.", "The bands are r²SCAN's, corrected by a fit to HSE06's own levels at 65 k-points. Near the edges the fit misses a point that is left out of it by about 29 meV, on average.", "The bands have a gap of 4.25 eV, against a gap of 3.25 eV in r²SCAN with spin–orbit coupling.", "Within 0.3 eV of their bottom, the conduction bands have minima at the zone-boundary point k = (1, 0, 0) (one valley) and at a point near k = (0, 0.52, 0.5) (2 valleys, 0.07 eV higher). Here k is in the reciprocal axes of the conventional cell. Near the valence band's top the fit misses one of HSE06's own levels by 83 meV. Valleys with a barrier of under 15 meV between them count as one.", "The highest power factor is sought among the dopings of 10¹⁷ to 10²¹ per cm³ that give the coefficient the carriers' own sign, and leave the Fermi level within 0.5 eV of the gap. At 600 and 900 K it is still rising at one of those limits."]}, "run_times": {"this_property": ["r²SCAN+SOC single point with band energies, 5 runs (18 atoms, 30 k-points): from 12 s (bands at 11 k-points) to 50 s (bands at 126 k-points) on 16 vCPUs (AMD EPYC), summing to 2.3 min.", "Gaussian-process model of a hybrid's correction to the bands, 5 runs: 1 to 4 s each on 4 vCPUs (Intel Xeon), summing to 11 s.", "HSE06+SOC single point with band energies, 4 runs (18 atoms, 24 k-points, light settings): from 2.9 min (bands at 12 k-points) to 3.2 min (bands at 18 k-points) on 16 vCPUs (AMD EPYC), summing to 12 min.", "BoltzTraP2, band interpolation and Boltzmann transport (18 atoms, 28 bands, 227 irreducible k-points): 8 s on 4 vCPUs (Intel Xeon).", "BoltzTraP2, band interpolation and search for valleys (18 atoms, 28 bands, 227 irreducible k-points): 3 s on 4 vCPUs (Intel Xeon).", "Together these used 3.9 vCPU-hours."]}}